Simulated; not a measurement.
{"formula": "C18H18BNO", "space_group": "P-1", "property": "refractive index and optical absorption", "method": {"name": "r²SCAN+rVV10 by independent particles, moved to HSE06's gap, without excitons, local fields, phonons or spin–orbit coupling", "program": "dft", "known_error": "In our tests on three crystals of molecules or rare-gas atoms the refractive index was 6 to 9% too high, partly because their relaxed cells are denser than the measured ones."}, "notes": ["Local fields, which are strong in a molecule or a molecular ion, would lower the index most along its bonds, and can halve the birefringence, though they hardly changed a carbonate's.", "The onsets rest on HSE06's gap, which is too narrow in such crystals, and leave out excitons, which lower a real edge and so take back much of that error, or reverse it. In our two tests, that gap lay 0.3 and 0.4 eV above the measured edge of absorption.", "Coordinates of k are in the reciprocal axes of the conventional cell.", "The remaining notes are on the crystal's structure and ground state.", "In a crystal of molecules, the gap in r²SCAN+rVV10 was typically 35 to 45% narrower than by G₀W₀ in our tests."], "values": {"refractive_index_at_long_wavelengths": 1.81, "electronic_permittivity": 3.27, "refractive_index_at_589_nm": 1.86, "refractive_index_at_589_nm_by_polarisation": {"at 32° from b": 1.75, "at 16° from a": 1.81, "at 15° from c": 2.01}, "birefringence_at_long_wavelengths": 0.231, "birefringence_at_589_nm": 0.259, "abbe_number": 22, "onset_of_direct_absorption_at_1_per_μm_eV": 3.59, "onset_above_band_gap_eV": 0.01, "onset_of_direct_absorption_at_10_per_μm_eV": 4.59, "direct_absorption_at_589_nm_per_μm": 0, "efficiency_of_an_ideal_solar_cell_0.5_μm_thick_by_direct_absorption_percent": 0.9}, "structure": {"cell": {"a": 7.685, "b": 7.619, "c": 12.604, "alpha": 73.72, "beta": 75.58, "gamma": 76.81}, "sites": [["C", "2i", -0.0045, 0.0928, 0.3333], ["C", "2i", 0.0541, 0.0149, 0.8177], ["C", "2i", 0.0925, 0.0132, 0.7045], ["C", "2i", 0.0724, 0.0894, 0.106], ["C", "2i", 0.12, 0.1968, 0.2571], ["C", "2i", 0.1601, 0.1962, 0.1419], ["C", "2i", 0.1735, 0.5141, 0.2113], ["C", "2i", 0.1806, 0.3235, 0.4109], ["C", "2i", 0.2123, 0.527, 0.1007], ["C", "2i", 0.223, 0.3216, 0.287], ["C", "2i", 0.2427, 0.4457, 0.8718], ["C", "2i", 0.2734, 0.4491, 0.7595], ["C", "2i", 0.3953, 0.7703, 0.4466], ["C", "2i", 0.4244, 0.3332, 0.7133], ["C", "2i", 0.4253, 0.2536, 0.2443], ["C", "2i", 0.4616, 0.7843, 0.2161], ["C", "2i", 0.4765, 0.2543, 0.1352], ["C", "2i", 0.498, 0.2212, 0.8958], ["H", "2i", 0.0354, 0.9061, 0.578], ["H", "2i", 0.0364, 0.3749, 0.44], ["H", "2i", 0.1214, 0.099, 0.846], ["H", "2i", 0.1016, 0.0863, 0.0175], ["H", "2i", 0.11, 0.6279, 0.2518], ["H", "2i", 0.1269, 0.5339, 0.9099], ["H", "2i", 0.19, 0.095, 0.6457], ["H", "2i", 0.1787, 0.6589, 0.0418], ["H", "2i", 0.1806, 0.5409, 0.7079], ["H", "2i", 0.2149, 0.185, 0.4637], ["H", "2i", 0.2601, 0.4135, 0.4255], ["H", "2i", 0.27, 0.7359, 0.4375], ["H", "2i", 0.3431, 0.8794, 0.2449], ["H", "2i", 0.4006, 0.7402, 0.5354], ["H", "2i", 0.4, 0.9169, 0.4069], ["H", "2i", 0.3815, 0.7925, 0.8996], ["H", "2i", 0.416, 0.8666, 0.0472], ["H", "2i", 0.4836, 0.7895, 0.6959], ["B", "2i", 0.3079, 0.3301, 0.0698], ["O", "2i", 0.4481, 0.344, 0.6027], ["N", "2i", 0.3536, 0.3336, 0.9403]], "relaxed_in": "r²SCAN+rVV10", "starting_structure": "a measured one from the Crystallography Open Database"}, "ground_state": {"method": "r²SCAN+rVV10", "program": "dft", "energy_above_hull_meV_per_atom": 253, "magnetic_order": "none"}, "notes_on_the_results": {"notes": ["Every transition is moved up by 0.79 eV, which makes the least direct gap 3.58 eV, as in HSE06. That is also its band gap.", "The transition across r²SCAN+rVV10's least direct gap, at the zone-boundary point k = (0.5, 0.5, 0.5), is weak: its Kane energy 2|p|²/m is 0.19 eV, as a mean over polarisations. The first transition at that point whose mean Kane energy is 1 eV or more lies 1.31 eV higher.", "Some polarisation reaches 1 per μm at 3.58 eV, and at 4.56 eV all of them do, a spread of 0.98 eV. The first polarisation lies along a and the last at 42° from b, 66° apart. In between, the strongest absorption falls back to 0.31 per μm, at 4.40 eV.", "Up to 11 eV, the mean ε₂, smoothed by 0.1 eV, has 5 peaks, of which the lowest in energy and the most prominent are 0.41 at 3.9 eV, 2.4 at 5.0 eV, 6.0 at 6.0 eV and 1.5 at 7.1 eV.", "The remaining notes are on the crystal's structure and ground state.", "Its volume ends 6% smaller than in the measured structure from which it began. The calculation leaves out thermal and zero-point expansion."]}, "run_times": {"this_property": ["HSE06 single point with band energies (78 atoms, 18 k-points, bands at 6 k-points): 51 s on 32 vCPUs (Intel Xeon).", "r²SCAN+rVV10 single point with independent-particle optics (78 atoms, 32 k-points, 278 bands, k·p interpolation between the k-points): 38 s on 16 vCPUs (AMD EPYC).", "r²SCAN+rVV10 single point with independent-particle optics (78 atoms, 32 k-points, 1 k-point for the optics, 105 empty bands): 29 s on 16 vCPUs (AMD EPYC).", "Together these used 45 vCPU-minutes."]}}